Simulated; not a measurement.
{"formula": "BaMnP2S8", "space_group": "P-3", "property": "magnetic ordering temperature, exchange couplings and magnons", "method": {"name": "r²SCAN fit to collinear orders' energies, with a classical Monte Carlo", "program": "The DFT code and UppASD 6.0.2", "known_error": "On insulators in our tests, it came within a quarter of the measured ordering temperature for 8 of 17, and was mostly too high."}, "notes": ["These values belong to the calculated collinear order, which may well not be the real one, and another order would have others.", "The couplings are from the energies of collinear orders, with the relaxed crystal held. 6 runs were made, in cells of up to 24 atoms. The k-meshes have 40 to 50 points.", "The Curie–Weiss temperature is much rougher than an ordering temperature, and can have the wrong sign where couplings compete.", "With the same couplings, quantum spins S would have mean-field and Curie–Weiss temperatures (S + 1)/S times as large as these classical ones.", "For Cr, Mn, Fe and Ni, r²SCAN's couplings are about 1.2 to 2.2 times too strong (judging by Alaei et al., arXiv:2504.15764). Classical spins order too low, which partly hides that in the temperature.", "The remaining notes are on the crystal's structure and ground state.", "r²SCAN can choose the wrong magnetic order, or give one to a crystal that really has none."], "caution": "Some of these results are doubtful; see the notes after them.", "values": {"curie_temperature_K": null}, "structure": {"cell": {"a": 5.882, "c": 8.662}, "sites": [["Ba", "1a", 0, 0, 0], ["Mn", "1b", 0, 0, 0.5], ["P", "2d", "1/3", "2/3", 0.2726], ["S", "2d", "1/3", "2/3", 0.0418], ["S", "6g", 0.0026, 0.3217, 0.6657]], "relaxed_in": "r²SCAN", "starting_structure": "a calculated one from the Alexandria database"}, "ground_state": {"method": "r²SCAN", "program": "dft", "energy_above_hull_meV_per_atom": 98, "magnetic_order": "ferromagnetic", "kind_of_order_is_decided_in_this_method": false}, "notes_on_the_results": {"notes": ["The fit is too poor for any of the figures below to be given as a value. Such a misfit comes from couplings of more than two spins, from orbitals that are filled differently in different orders, or from longer couplings than could be fitted.", "They are fitted to E = −Σ J e·e over pairs of unit vectors, so a positive J favours parallel spins. There are 2 couplings, out to 8.7 Å, which take in those of longer bonds. Of the couplings, 1 is too small to tell from none, and taken as none. The fit misses the energies by 0.43 meV per spin, where those energies span 4.2 meV per spin. The spins are Mn 3.0 μB, by the orders' net moments.", "The chief couplings in meV, each with the first atom's number of such neighbours: Mn–Mn +0.94 (6 at 5.88 Å).", "All of one atom's couplings add up to: Mn +5.63 meV.", "In the model this order is stable against every small turn, so no spiral, canting or other order lies lower.", "In a classical Monte Carlo (UppASD) it orders at 10 K, against 22 K in mean field. In one direction its order has next to no stiffness, since its layers or chains are hardly coupled or since couplings cancel, and a lone layer or chain of such spins never quite orders. So the Monte Carlo's figure is only an estimate: the temperature at which the order spreads across the finite sample that was simulated, or across one of its layers. Whether and where the real crystal orders would depend on its anisotropy and on quantum fluctuations, which are left out. The Curie–Weiss temperature is +22 K for these classical spins.", "Magnons, by UppASD's linear spin-wave theory without anisotropy: their band is 5.6 meV wide, and some spins twist almost freely, at least in one direction, so no stiffness is given for the long waves.", "The remaining notes are on the crystal's structure and ground state.", "The magnetic order is undecided, since the lowest states are too close to rank with confidence.", "The gap depends on the order: in r²SCAN and on the same k-points, another state, with opposed spins and no net moment, has a gap that is 0.06 eV wider.", "Without a U, the gap in r²SCAN of a compound with moments on an open d shell can be several times too narrow."]}, "run_times": {"this_property": ["r²SCAN single point, 6 runs (24 atoms, spin-polarised): from 9 s (50 k-points) to 20 s (45 k-points) on 16 vCPUs (AMD EPYC), summing to 87 s.", "UppASD, classical Heisenberg Monte Carlo temperature scan with the model's ground state and spin waves (1 spin and 3 couplings per cell, supercells of some thousands of spins): 27 s on 16 vCPUs (AMD EPYC).", "Together these used 30 vCPU-minutes."]}}